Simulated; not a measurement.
{"formula": "Sr6MgZn2", "space_group": "Immm", "property": "relaxed structure and formation energy", "method": {"name": "r²SCAN", "program": "dft", "known_error": "On alloys and other crystals with few anions or none in our tests, it missed measured formation enthalpies by 0.05 eV per atom and volumes by 1.5% on average. Its competing phases and elements may have used any of our builds. Put on one zero, their energies agreed within 0.13 meV per atom in nine of ten, but about one magnetic run in fifty ended in another state."}, "notes": ["The hull is built from a list of measured and predicted phases of these elements, in the same method. Most of those were relaxed by a learned potential and then loosely by DFT, which in a few left the potential's cell as it was.", "The states at the Fermi level are averaged over about 0.1 eV.", "A label such as Sr1 counts that element's sites, in the structure's order.", "The formation energy is relative to fcc Sr (ferromagnetic in r²SCAN, unlike the real metal; the moments lower that metal by about 8 meV per Sr atom), hcp Mg and hcp Zn.", "Our list of phases has no other structure of this formula, so none was compared.", "r²SCAN can give a metal moments that are too large, or that the real one lacks, and can choose the wrong order."], "caution": "Some of these results are doubtful; see the notes after them.", "values": {"formation_energy_eV_per_atom": -0.089, "energy_above_hull_meV_per_atom": 19, "cohesive_energy_eV_per_atom": 1.8, "band_gap_eV": 0.0, "states_at_fermi_level_per_eV_per_atom": 0.83, "unenhanced_sommerfeld_coefficient_mJ_per_K2_per_mol_of_atoms": 1.95, "density_g_per_cm3": 3.1, "volume_Å3_per_atom": 40.54, "magnetic_order": "ferromagnetic", "kind_of_order_is_decided_in_this_method": false, "net_moment_μB_per_formula_unit": 0.29, "dimensions_of_bonding": 3, "is_polar": false, "nearest_neighbours_Å": {"Zn–Zn": 2.59, "Sr–Zn": 3.27, "Sr–Mg": 3.62}, "neighbours": {"Sr1": "2 Zn at 3.27 and 3.92 Å, 2 Mg at 3.62 and 3.73 Å and 9 Sr at 4.12 to 4.30 Å", "Sr2": "3 Zn (1 at 3.33 and 2 at 3.46 Å), 1 Mg at 3.97 Å and 8 Sr at 3.97 to 4.27 Å", "Sr3": "3 Zn (2 at 3.36 and 1 at 3.46 Å), 1 Mg at 3.68 Å and 7 Sr at 4.06 to 4.27 Å", "Mg1": "8 Sr (4 at 3.62 and 4 at 3.68 Å) and 2 Zn at 3.64 Å", "Mg2": "8 Sr (4 at 3.73 and 4 at 3.97 Å)", "Zn1": "8 Sr (2 at 3.27 and 6 at 3.46 Å)", "Zn2": "1 Zn at 2.59 Å and 8 Sr (2 at 3.33, 4 at 3.36 and 2 at 3.92 Å)"}, "lowest_mixture_of_other_formulas": [{"formula": "SrZn", "space_group": "Pnma", "share_of_atoms": 0.444, "formation_energy_eV_per_atom": -0.201, "structure_is_from": "the Materials Project"}, {"formula": "Sr", "share_of_atoms": 0.389}, {"formula": "SrMg2", "space_group": "P6_3/mmc", "share_of_atoms": 0.167, "formation_energy_eV_per_atom": -0.111, "structure_is_from": "the Materials Project"}], "energy_above_that_mixture_meV_per_atom": 19}, "structure": {"cell": {"a": 10.828, "b": 11.301, "c": 11.927}, "sites": [["Sr", "8l", 0, 0.1904, 0.2441], ["Sr", "8m", 0.3167, 0, 0.3328], ["Sr", "8n", 0.2831, 0.1798, 0], ["Mg", "2a", 0, 0, 0], ["Mg", "2c", 0.5, 0.5, 0], ["Zn", "4g", 0, 0.322, 0], ["Zn", "4j", 0.5, 0, 0.1084]], "relaxed_in": "r²SCAN", "before_relaxation": {"source": "a calculated one from the Alexandria database", "space_group": "Immm", "cell": {"a": 10.873, "b": 11.333, "c": 11.834}, "sites": [["Sr", "8l", 0, 0.1941, 0.2459], ["Sr", "8m", 0.3106, 0, 0.3299], ["Sr", "8n", 0.2802, 0.1819, 0], ["Mg", "2a", 0, 0, 0], ["Mg", "2c", 0.5, 0.5, 0], ["Zn", "4g", 0, 0.3325, 0], ["Zn", "4j", 0.5, 0, 0.1106]]}}, "notes_on_the_results": {"notes": ["DFT reaches this structure both by itself and after a learned potential has taken the relaxation's first steps. No distortion of lower symmetry was looked for, except any that an order of spins or orbitals brings, so the crystal may be unstable against one.", "The relaxed crystal is itself among the listed phases, one from Alexandria.", "The magnetic order is undecided, since the lowest states are too close to rank with confidence."]}, "run_times": {"relaxation_and_ground_state": ["The learned potential PET-MAD, first guess at the structure, which DFT may not use (18 atoms): 10 s on 4 vCPUs (AMD EPYC).", "r²SCAN single point, 2 runs (18 atoms, 16 k-points, spin-polarised): 2.1 to 3.0 min each on 4 vCPUs (Intel Xeon).", "r²SCAN single point, 11 runs (light settings): from 13 s (18 atoms, 72 k-points) to 7.1 min (72 atoms, 16 k-points, spin-polarised) on 16 vCPUs, summing to 23 min.", "r²SCAN relaxation, 9 runs (spin-polarised): from 69 s (18 atoms, 3×3×3 k-mesh, 4 steps) to 56 min (72 atoms, 48 k-points, 9 steps) on 16 vCPUs (Intel Xeon), summing to 1.7 h.", "r²SCAN single point with band energies (18 atoms, 192 k-points, bands at 70 k-points, spin-polarised): 3.4 min on 16 vCPUs (Intel Xeon).", "Together these used 35 vCPU-hours."]}}